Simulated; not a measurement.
{"formula": "CaCo4(TeO3)4Cl2", "space_group": "C2/c", "property": "band gap and magnetic moments under pressure", "method": {"name": "r²SCAN+U+rVV10 (U = 2.3 eV on Co), from cells of slightly less and more volume with the shape and atoms relaxed, at 0 K", "program": "dft", "known_error": "In our tests of r²SCAN on nine mostly stiff crystals without moments, the gap's dE/d ln V was on average 1.0 eV from the measured one and its dE/dP 7 meV per GPa, though a soft crystal's error per GPa can be many times that, and those tests say nothing of a magnet's slopes."}, "notes": ["Its molecules, chains or layers are only weakly bound to one another, so the modulus, and any slope per GPa, is rough.", "The slopes leave out spin–orbit coupling, which can change them.", "The remaining notes are on the crystal's structure and ground state.", "In our tests on oxides, the gap in r²SCAN with a U missed measured ones by 0.5 eV on average, and was about as often too wide as too narrow.", "r²SCAN+U+rVV10 can choose the wrong magnetic order, or give one to a crystal that really has none."], "caution": "Some of these results are doubtful; see the notes after them.", "values": {"gap_slope_with_pressure_meV_per_GPa": -40.2, "gap_slope_with_log_volume_eV": 1.52, "least_direct_gap_slope_with_log_volume_eV": null, "log_moment_slope_with_log_volume": 0.03, "hydrostatic_bulk_modulus_GPa": 37.7}, "structure": {"cell": {"a": 19.449, "b": 5.307, "c": 16.831, "beta": 124.7}, "sites": [["Ca", "4e", 0, 0.2291, 0.25], ["Co", "8f", 0.001, 0.274, 0.6134], ["Co", "8f", 0.0975, 0.2869, 0.4854], ["Te", "8f", 0.1266, 0.1925, 0.14], ["Te", "8f", 0.1529, 0.1981, 0.8789], ["Cl", "8f", 0.2463, 0.1866, 0.6073], ["O", "8f", 0.0378, 0.3491, 0.1369], ["O", "8f", 0.0729, 0.1105, 0.5756], ["O", "8f", 0.0827, 0.0079, 0.397], ["O", "8f", 0.0858, 0.4719, 0.8643], ["O", "8f", 0.0942, 0.1079, 0.7486], ["O", "8f", 0.1011, 0.3597, 0.0277]], "relaxed_in": "r²SCAN+U+rVV10 (U = 2.3 eV on Co)", "starting_structure": "a measured one from the Crystallography Open Database"}, "ground_state": {"method": "r²SCAN+U+rVV10", "program": "dft", "energy_above_hull_meV_per_atom": 2, "band_gap_eV": 3.09, "band_gap_with_spin_orbit_eV": 3.07, "magnetic_order": "ferrimagnetic"}, "notes_on_the_results": {"notes": ["With 2% less and more volume (steps of 0.02 in ln V), and the shape and atoms relaxed, in the same magnetic order, the pressure changes by +0.82 and −0.69 GPa, which is a bulk modulus of 37.7 GPa. Each 1% of volume changes a by 0.69%, b by 0.08% and c by 0.17%, and the angles too.", "The r²SCAN+U+rVV10 gap changes by −31 meV when squeezed and by +30 meV when stretched, so dE/d ln V is 1.52 eV and dE/dP is −40.2 meV per GPa.", "The least direct gap changes by −36 meV when squeezed and by +26 meV when stretched. Those make no single slope. The squeezed side alone gives a dE/d ln V of 1.81 eV and the stretched side 1.29, and neither counts as a result.", "The integral of the spin density's size, which is 0.51 μB per atom, changes by −0.07% when squeezed and by +0.07% when stretched, so d ln m/d ln V is 0.03.", "The remaining notes are on the crystal's structure and ground state.", "Its opposed Co moments are equal, as in an antiferromagnet, and it counts as ferrimagnetic only because no symmetry relates their sites."]}, "run_times": {"this_property": ["r²SCAN+U+rVV10 relaxation in a fixed cell, 9 runs (46 atoms, 81 k-points, spin-polarised): from 4.2 min (4 steps) to 9.6 min (6 steps) on 16 vCPUs (Intel Xeon), summing to 59 min.", "r²SCAN+U+rVV10 single point with band energies, 3 runs (46 atoms, 81 k-points, bands at 31 k-points, spin-polarised): 2.0 to 2.3 min each on 16 vCPUs (Intel Xeon), summing to 6.4 min.", "Together these used 18 vCPU-hours."]}}